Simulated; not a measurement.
{"formula": "CaYZnAl", "space_group": "P4mm", "property": "optical response and colour of a metal", "method": {"name": "r²SCAN", "program": "dft", "known_error": "In our tests on 21 metals, its reflectance near 633 nm missed the measured one by 4 percentage points in the median, but by 19 to 28 in copper, TiN and AuAl₂, and in an earlier test by 38 in VN."}, "notes": ["The spectrum is that of independent particles, without local fields or spin–orbit coupling. The free electrons' damping isn't calculated, but taken as 0.1 eV. The transitions between bands are smeared by 0.1 eV, and their lifetimes, which would smooth peaks and dips, are left out.", "A reflectance is a flat surface's at normal incidence, and the colour is that of its mirror reflection in daylight. They and ε are means over polarisations. The film is free-standing and has that mean ε, and the sunlight is AM1.5G. The sphere is far smaller than the wavelength, and a value for a range is a mean over photon energy. The dip is the lowest clear local minimum from 390 to 750 nm, and its place is only rough.", "These are the figures of the magnetic order that is given, and can change much with that order. The plasma energy and colour can be far off if the moments are false.", "The lowest plasmon is taken as the first energy at which ε₁ rises through zero with an ε₂ under 2, or under 5 if that zero is sharp. The strongest peak of energy loss can lie far higher. Over 8 eV ε₁ often grazes zero, so the plasmon can be many eV wide, and another zero could have counted. Its energy hasn't been tested against measurement."], "caution": "The crystal's structure or ground state is in some doubt; see the notes after the results.", "values": {"unscreened_plasma_energy_of_free_electrons_eV": 3.97, "least_unscreened_plasma_energy_over_polarisations_eV": 3.67, "polarisation_of_plasmon_and_onset": "across c", "lowest_plasmon_eV": 12.5, "interband_onset_eV": null, "reflectance_percent": {"450 nm": 57, "550 nm": 55, "633 nm": 52, "650 nm": 51}, "permittivity_at_633_nm": {"ε1": 2.5, "ε2": 20}, "dip_in_reflectance": {"wavelength_nm": 690, "reflectance_percent": 50}, "interband_ε2": {"0.5 eV": 73, "0.75 eV": 29, "1 eV": 18, "1.25 eV": 17, "1.5 eV": 19, "2 eV": 21, "3 eV": 13, "5 eV": 4.1}, "colour_CIELAB": {"L*": 79, "a*": 0, "b*": -2, "C*": 2}, "sunlight_absorbed_by_an_opaque_piece_percent": 43, "daylight_through_a_10_nm_film_percent": 23, "width_of_hyperbolic_range_eV": 0.0, "absorption_of_a_small_sphere_in_water_um2_per_um3": {"400 to 700 nm": 15, "700 to 1350 nm": 7.2}, "mean_interband_ε2_from_800_to_2500_nm": 27}, "structure": {"cell": {"a": 3.602, "c": 7.41}, "sites": [["Ca", "1a", 0, 0, 0], ["Y", "1a", 0, 0, 0.4838], ["Zn", "1b", 0.5, 0.5, 0.2555], ["Al", "1b", 0.5, 0.5, 0.7302]], "relaxed_in": "r²SCAN", "starting_structure": "a calculated one from the Alexandria database"}, "ground_state": {"method": "r²SCAN", "program": "dft", "energy_above_hull_meV_per_atom": 64, "magnetic_order": "ferromagnetic", "kind_of_order_is_decided_in_this_method": false}, "notes_on_the_results": {"notes": ["The free electrons' plasma energy is 3.97 eV (4.1 across c and 3.7 along c). The plasmon is given for light polarised across c, where the crystal conducts best. That polarisation's ε₁ first rises through zero at 1.19 eV, but with an ε₂ of 17 that is too damped to count as a plasmon. The lowest zero that is sharp, or has little loss, is the plasmon at 12.50 eV.", "Up to 8 eV, the mean ε₂ of the transitions between bands has a local peak of 76 at 0.4 eV. For light polarised across c, the ε₂ of the transitions between bands is already over 1 at 0.3 eV, the lowest energy that is looked at, so no onset is given. A clear window, in which it stays under 1 just above the plasmon, is looked for only where the plasmon lies under 5 eV.", "At 633 nm, depending on the polarisation, it reflects 53% across c and 50% along c, a contrast of 3 points.", "The absorption of a small sphere of it in water has no strong, clear peak between 0.5 and 5 eV, but rises to 121 μm² per μm³ by 5 eV. The sphere's plasmon needs ε₁ near −3.5 and a small ε₂.", "From 1.20 eV to 1.65 eV, ε₁ is negative for one polarisation and positive for another. But to count as hyperbolic it has to be larger in size than ε₂ in both, and no such range is 0.05 eV wide. Within that stretch it comes nearest at 1.40 eV, where ε is 4.1 + 20i across c and −4.2 + 18i along c.", "The remaining notes are on the crystal's structure and ground state.", "The magnetic order is undecided, since the lowest states are too close to rank with confidence. DFT often gives a metal weak moments that the real one lacks, so this one's may not be real."]}, "run_times": {"this_property": ["r²SCAN single point with independent-particle optics (4 atoms, 2,250 k-points, 58 bands, k·p interpolation between the k-points, spin-polarised): 4.6 min on 4 vCPUs (Intel Xeon)."]}}